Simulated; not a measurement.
{"formula": "Ba3SiAs4", "space_group": "Pnma", "property": "Bader charges", "method": {"name": "r²SCAN+rVV10, with Bader's analysis of the density", "program": "our DFT code", "known_error": "In our tests on over 100 crystals, our DFT code's and VASP's mean charges of an element differed by 0.01 e in the median, and by about 0.3 e at most, in perchlorates, where our DFT code's match a calculation with all the electrons."}, "notes": ["Sites are numbered by element in the order of the structure's list, and are given only where an element's atoms differ by 0.05 e or more.", "A Bader charge is not an oxidation state: in a salt it's usually smaller, and in an alloy it also counts how the atoms share the space.", "Our own script averages the atoms' charges, and gives any maximum of the density on a bond between two like atoms of a non-metal or metalloid to those atoms.", "The remaining notes are on the crystal's structure and ground state.", "The gap in r²SCAN+rVV10 is typically 20 to 30% too narrow, by our tests."], "values": {"mean_charges_e": {"Ba": 1.31, "Si": 0.99, "As": -1.23}, "charges_of_unlike_sites_e": {"As1": -1.46, "As2": -1.49, "As3": -0.99}, "mean_basin_volumes_Å3": {"Ba": 28.4, "Si": 14.7, "As": 34.2}}, "structure": {"cell": {"a": 8.595, "b": 10.958, "c": 10.051}, "sites": [["Ba", "4c", 0.1645, 0.25, 0.0892], ["Ba", "8d", 0.0301, 0.547, 0.3126], ["Si", "4c", 0.2722, 0.25, 0.5545], ["As", "4c", 0.051, 0.25, 0.4184], ["As", "4c", 0.2146, 0.25, 0.7771], ["As", "8d", 0.1335, 0.551, 0.9709]], "relaxed_in": "r²SCAN+rVV10", "starting_structure": "a calculated one from the Alexandria database"}, "ground_state": {"method": "r²SCAN+rVV10", "program": "our DFT code", "energy_above_hull_meV_per_atom": 9, "magnetic_order": "none"}, "run_times": {"this_property": ["Our DFT code, r²SCAN+rVV10 single point with Bader charges (32 atoms, 54 k-points): 38 s on 16 vCPUs (AMD EPYC)."]}}